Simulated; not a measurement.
{"fragment": "NiCl2", "formula": "NiCl2", "covered_by": "Cl*, 8 in the cell, or 6.9 a nm²", "face": "NiSi(111)", "about": "Part of a network of reactions for the thermal atomic layer deposition of NiSi on itself. The slab was cut from the crystal at rev-vdW-DF2's lattice (a = 5.156, b = 3.364, c = 5.600 Å), and is 8.2 Å thick, with its lowest 57% of atoms held and Ni and Si outermost. In rev-vdW-DF2 it had the lowest surface energy, by only 1 to 3%, of 39 endings of 9 low-index faces that aren't polar, each in its smallest cell, at chemical potentials midway between those of the film's equilibria with its two neighbouring solids. In rev-vdW-DF2's tests of this slab with Cl, CO and an adatom, a finer k-mesh than the energies' moved an energy of adsorption by up to 0.01 eV (0.8%), a wider cell (where the site was the same) by 0.009 eV (0.7%), and more held layers by 0.03 eV (2.3%), where the percentages are of those energies' mean size.", "method": "Plane-wave PAW DFT in our DFT code. rev-vdW-DF2 made the structures and vibrations, from starts that learned potentials proposed, and r²SCAN+rVV10, optB88-vdW and RPBE are single points on those structures. optB88-vdW is close kin to rev-vdW-DF2, so their agreement shows little. RPBE has no dispersion, so it binds large fragments too weakly, to the slab and to each other. A star marks what is adsorbed. Energies are electronic, with no zero-point energy unless they say so. PET-MAD ran with D3 dispersion. The slab is Ni42Si48, with its lowest 51 atoms held, in a cell of 1.16 nm² by 25 Å, with a dipole correction. Its k-mesh is 2×2 shifted for structures and 3×3 shifted for energies, which are extrapolated from a Gaussian smearing of 0.2 eV. Each energy had a search for lower electronic states. rev-vdW-DF2's also tested for a magnet, and the other methods have spin only where it found one. In a bond or a structure the slab's atoms are marked (s) and the layer's (l), and z is from the slab's highest atom under the layer alone. Atoms count as bonded within 1.22 times the sum of their covalent radii plus 0.1 Å, and hollows of different stacking aren't told apart. Wavenumbers are with the slab held still, so by the reduced mass the stretch of a bond to one of its atoms is too low, by up to about half where that atom is much the lighter. The layer is held still too, so the stretch of a heavy atom's bond to one of its light atoms can be several times too low. The layer's copies are spectators, and whatever the equation names is added to them. Every structure has that same count, which stay whole on the slab but are arranged anew, and its energy is taken against the layer alone, as its own search arranged it, which needn't be the lowest way. What is added can squeeze the spectators into the rest of a small cell, which can cost more than on a wide face at this coverage. Only a metal atom that is added, bare or in a complex, may bond to spectators, and not if one of its ligands is their like. Any other bond to one counts as another species, and so as another step. Whether such a layer would form, or last at a process's temperature, isn't tested here.", "the_layer_alone_in_rev-vdW-DF2": {"copies_by_their_bonds": {"Cl to 1 Si": 6, "Cl to 1 Ni and 1 Si": 2}}, "known_errors": ["Against 9 binding energies of H, O and small molecules on Ru, Rh and Ir, derived from measurements, the mean absolute error was 0.33 eV (29% of the mean size) in rev-vdW-DF2, 0.49 (43%) in r²SCAN+rVV10, 0.33 (29%) in optB88-vdW and 0.29 (25%) in RPBE. In rev-vdW-DF2, all of them were too strong. RPBE's error is mostly that of NH₃ and two alkanes, which it binds too weakly or not at all. In rev-vdW-DF2, 7 differences between them of over 0.2 eV (0.61 on average) were 25% off, and 100% had the right sign. So rev-vdW-DF2 missed our pass mark (0.2 eV and 25%, with differences under 50% off and 85% right in sign). Trends between faces are barely tested. No measured case had a halogen, a precursor or a large ligand, or was on Mo or a compound.", "In all 26 whole reactions that were checked against tabulated enthalpies (of metal halides, carbonyls and RuO₄), all four methods put the way from the gaseous precursor to the film too far uphill, by a mean 1.6 to 1.9 eV a molecule (47% to 57% of the mean size). Their spread doesn't show this error, and how it's shared among the steps is unknown.", "That check is of clean faces. Among spectators only two values were checked, water's binding among O on Ru and CO's barrier to burning among O on Rh (with 0.44 of a layer, against the measured 0.5), and the mean absolute error was 0.18 eV (20% of the mean size) in rev-vdW-DF2, 0.33 (37%) in r²SCAN+rVV10, 0.18 (21%) in optB88-vdW and 0.27 (30%) in RPBE. These are too few for a pass.", "A lower arrangement may exist. A fragment that is no step's reactant has seldom had such a start.", "Of 161 random states and tops on covered faces, a search twice as long from another seed found one lower by over 0.1 eV for 29 (18%), by 1.12 eV at most, and only a higher one for 25. It found one for 1 of the 2 that had none.", "In 14 random cases with no spin in the narrower cells, VASP's r²SCAN+rVV10 gave the saddles' heights over their two ends within 0.008 eV of this program's on average (1.0% of their mean size), and 0.04 eV at worst."], "search": "The learned potential PET-MAD relaxed 56 starts, and then 32 changes to the lowest. The starts brought the free molecule down onto the layer or into a hole in it, or took its poses from the clean face, so a lower form may lie behind a barrier. Some were set aside, as it bonded to a spectator (13 starts); it broke up (1 start). Another learned potential relaxed the lowest again. DFT relaxed 5 of the proposed structures.", "reaction": "NiCl2(g) → NiCl2*", "its_energy_eV": {"covered": {"rev-vdW-DF2": -2.49, "r²SCAN+rVV10": -2.32, "optB88-vdW": -2.38, "RPBE": -0.79, "range": "1.70 eV, 85% of their mean size (0.17 eV without RPBE)", "signs": "agree"}, "clean": {"rev-vdW-DF2": -4.15, "r²SCAN+rVV10": -4.05, "optB88-vdW": -4.03, "RPBE": -2.95}}, "rise_from_the_clean_face_eV": {"rev-vdW-DF2": 1.66, "r²SCAN+rVV10": 1.73, "optB88-vdW": 1.65, "RPBE": 2.16, "range": "0.51 eV, 28% of their mean size (0.08 eV without RPBE)", "signs": "agree"}, "entrance": "PET-MAD pressed the molecule through the layer onto the slab and lifted it off in several ways, and DFT relaxed only the highest point of the lowest one or two, with the height of its centre held and springs that keep its bonds from stretching far, which can raise it. A point whose layer then moved by over 0.8 Å is passed over, so the easiest way in may be lower. It lay 2.8 Å from the slab, and at 0.00 eV against the free molecule in rev-vdW-DF2. So no clear barrier over the gas was seen, but the potential may hide one further in. The layer moved by up to 0.3 Å in that relaxation, so a point further in may lie higher.", "in_rev-vdW-DF2": {"bonded": "Ni to 2 Ni and 3 Si; Cl to 1 Ni; Cl to 1 Si", "bonded_on_the_clean_face": "Ni to 2 Ni and 3 Si; Cl to 1 Ni; Cl to 1 Si", "bonds_to_the_slab_Å": {"Ni1–Si(s)": [2.26, 2.29, 2.47], "Ni1–Ni(s)": [2.51, 2.57], "Cl2–Ni(s)": [2.43], "Cl3–Si(s)": [2.14]}, "own_bonds_Å": {"Ni1–Cl2": 2.16, "Ni1–Cl3": 2.33}, "bader_charge_e": -0.97, "bader_charges_e": {"Ni1": 0.07, "Cl2": -0.42, "Cl3": -0.62}, "work_function_eV": {"the_layer_alone": 5.57, "with_it": 5.63}, "to_the_nearest_spectators_Å": ["Cl3–Cl(l) 3.12", "Cl2–Cl(l) 3.13", "Cl2–Cl(l) 3.25"], "structure_Å": "Ni1 0.00 0.00 0.46; Cl2 -1.52 0.14 1.99; Cl3 1.67 -0.67 1.93; Ni(s) 1.29 0.93 -1.48; Si(s) -0.69 1.88 -0.67; Si(s) -1.15 -1.72 -0.45; Ni(s) -2.46 0.24 -0.25; Si(s) 2.27 -0.79 -0.11; Cl(l) 4.73 -1.26 2.02; Cl(l) -4.60 -0.43 2.02; Cl(l) -3.44 2.76 2.02"}, "doubts": ["Some of these results are doubtful; see the notes after them."], "notes_on_the_results": {"doubts": ["On PET-MAD 30 of 112 starts of NiCl2* on the clean face broke up, so it may split as it lands. Its state is only the lowest that stayed whole."]}, "run_times": ["a search for a fragment's layers with the learned potential PET-MAD (106 atoms): 2,197 s on 16 vCPUs (AMD EPYC).", "anneals by molecular dynamics, and relaxations with a learned potential, and not DFT (98 atoms): 112 s on one shared H100.", "relaxations with a learned potential, and not DFT, 2 runs (98 to 101 atoms): 1 s each on one shared H100.", "rev-vdW-DF2 relaxation of a slab in our DFT code, 10 runs (98 to 101 atoms): 70 to 476 s each on 16 vCPUs (AMD EPYC, Intel Xeon).", "rev-vdW-DF2 single point on a slab in our DFT code, with a search for lower electronic states, 6 runs (98 to 101 atoms): 60 to 470 s each on 16 vCPUs (AMD EPYC, Intel Xeon).", "a search for a fragment's poses with the learned potential PET-MAD (93 atoms): 832 s on 16 vCPUs (AMD EPYC).", "a search for a fragment's poses among spectators with the learned potential PET-MAD (101 atoms): 540 s on 16 vCPUs (AMD EPYC).", "r²SCAN+rVV10 single point on a slab in our DFT code, with a search for lower electronic states, 3 runs (98 to 101 atoms): 129 to 278 s each on 16 vCPUs (AMD EPYC).", "optB88-vdW single point on a slab in our DFT code, with a search for lower electronic states, 3 runs (98 to 101 atoms): 64 to 130 s each on 16 vCPUs (AMD EPYC, Intel Xeon).", "RPBE single point on a slab in our DFT code, with a search for lower electronic states, 3 runs (98 to 101 atoms): 53 to 96 s each on 16 vCPUs (AMD EPYC, Intel Xeon).", "rev-vdW-DF2 force constants of an adsorbate by finite differences in our DFT code (101 atoms): 436 s on 16 vCPUs (AMD EPYC).", "rev-vdW-DF2 relaxation with a molecule's height held in our DFT code, with the learned potential PET-MAD choosing the steps (101 atoms): 333 s on 16 vCPUs (AMD EPYC).", "rev-vdW-DF2 single point on a slab in our DFT code, with a search for lower electronic states (101 atoms): 350 s on 32 vCPUs (AMD EPYC).", "r²SCAN+rVV10 single point on a slab in our DFT code, with a search for lower electronic states (101 atoms): 510 s on 32 vCPUs (AMD EPYC).", "optB88-vdW single point on a slab in our DFT code, with a search for lower electronic states (101 atoms): 301 s on 32 vCPUs (AMD EPYC).", "RPBE single point on a slab in our DFT code, with a search for lower electronic states (101 atoms): 312 s on 32 vCPUs (AMD EPYC)."]}